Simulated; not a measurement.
{"formula": "Cu2Zn3(SO4)2(OH)6·4H2O", "space_group": "P-1", "property": "refractive index and optical absorption", "method": {"name": "r²SCAN by independent particles, moved to HSE06's gap, without excitons, local fields, phonons or spin–orbit coupling", "program": "dft", "known_error": "We have no test on magnets, and in our tests on 54 other crystals with direct gaps over 1.2 eV, it missed the refractive index measured below the gap by 3% on average."}, "notes": ["The onsets share the error of HSE06's gap. In our tests on nine magnetic oxides of copper, HSE06's gap was always wider than the measured one, by 1.4 eV on average.", "Coordinates of k are in the reciprocal axes of the conventional cell.", "The remaining notes are on the crystal's structure and ground state.", "r²SCAN can choose the wrong magnetic order, or give one to a crystal that really has none."], "caution": "Some of these results are doubtful; see the notes after them.", "values": {"refractive_index_at_long_wavelengths": 1.59, "electronic_permittivity": 2.52, "refractive_index_at_589_nm": 1.6, "refractive_index_at_589_nm_by_polarisation": {"at 15° from c": 1.58, "perpendicular to the ac plane": 1.6, "at 16° from a": 1.61}, "birefringence_at_long_wavelengths": 0.028, "birefringence_at_589_nm": 0.032, "abbe_number": 63, "onset_of_direct_absorption_at_1_per_μm_eV": 4.59, "onset_above_band_gap_eV": 0.07, "onset_of_direct_absorption_at_10_per_μm_eV": 4.75, "direct_absorption_at_589_nm_per_μm": 0, "efficiency_of_an_ideal_solar_cell_0.5_μm_thick_by_direct_absorption_percent": 0.0}, "structure": {"cell": {"a": 5.387, "b": 6.344, "c": 10.511, "alpha": 94.97, "beta": 88.8, "gamma": 90.39}, "sites": [["Cu", "1a", 0, 0, 0], ["Cu", "1c", 0, 0.5, 0], ["Zn", "1b", 0, 0, 0.5], ["Zn", "2i", 0.49, 0.7498, 0.0037], ["H", "2i", 0.1041, 0.7879, 0.1792], ["H", "2i", 0.1827, 0.3347, 0.6362], ["H", "2i", 0.2177, 0.6468, 0.4351], ["H", "2i", 0.3257, 0.4977, 0.8219], ["H", "2i", 0.3095, 0.9899, 0.8191], ["H", "2i", 0.345, 0.73, 0.5657], ["H", "2i", 0.4142, 0.1994, 0.5861], ["S", "2i", 0.2319, 0.2971, 0.2807], ["O", "2i", 0.0707, 0.4715, 0.3353], ["O", "2i", 0.1344, 0.7658, 0.0881], ["O", "2i", 0.1511, 0.0942, 0.3283], ["O", "2i", 0.21, 0.2762, 0.1387], ["O", "2i", 0.2419, 0.1904, 0.618], ["O", "2i", 0.2834, 0.7746, 0.4842], ["O", "2i", 0.3203, 0.4839, 0.9129], ["O", "2i", 0.3219, 0.997, 0.9109], ["O", "2i", 0.4931, 0.3457, 0.3129]], "relaxed_in": "r²SCAN", "starting_structure": "a measured one from the Crystallography Open Database"}, "ground_state": {"method": "r²SCAN", "program": "dft", "energy_above_hull_meV_per_atom": 2, "magnetic_order": "ferrimagnetic"}, "notes_on_the_results": {"notes": ["Every transition is moved up by 2.63 eV, which makes the least direct gap 4.56 eV, as in HSE06. The band gap in HSE06 is 4.52 eV, and without phonons nothing is absorbed between the two.", "The transition across r²SCAN's least direct gap, at the zone-boundary point k = (0, 0, 0.5), is forbidden or nearly so: its Kane energy 2|p|²/m is under 0.01 eV. No transition at that point up to 3.0 eV higher has a mean Kane energy of 1 eV.", "Some polarisation reaches 1 per μm at 4.56 eV, but from 4.91 to 5.22 eV none does, and only at 5.80 eV do they all. The first polarisation lies at 38° from a and the last nearly perpendicular to the ab plane, 89° apart. In between, the strongest absorption falls back to 0.16 per μm, at 4.94 eV.", "Up to 12 eV, the mean ε₂, smoothed, has peaks of 0.38 at 4.8 eV, 0.58 at 6.0 eV and 0.49 at 7.4 eV.", "The shift exceeds the gap that it corrects, so the strength of the absorption near the edge is uncertain. Where that absorption is strong, the index is uncertain too, even at long wavelengths. In a magnet one shift for all transitions is crude, and those within an ion's own shell, which colour many such crystals, are missing.", "A weaker band lies below the main absorption, and the onset at 1 per μm may be either's.", "The remaining notes are on the crystal's structure and ground state.", "Its opposed Cu moments are equal, as in an antiferromagnet, and it counts as ferrimagnetic only because no symmetry relates their sites.", "Without a U, the gap in r²SCAN of a compound with moments on an open d shell can be several times too narrow."]}, "run_times": {"this_property": ["HSE06 single point with band energies (39 atoms, 24 k-points, bands at 6 k-points, spin-polarised): 1.7 min on 16 vCPUs (AMD EPYC).", "r²SCAN single point with independent-particle optics, 2 runs (39 atoms, 120 k-points, spin-polarised): 70 s (1 k-point for the optics, 50 empty bands) and 26 min (90 empty bands) on 16 vCPUs (AMD EPYC).", "Together these used 7.7 vCPU-hours."]}}